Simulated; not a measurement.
{"material": "amorphous SiO₂/largely crystalline HfO₂ with an oxide layer of 75% Ta and 25% Dy", "family": "dipole layers between amorphous silica and largely crystalline hafnia", "design": {"dopant": "Dy", "codopant": "Ta", "share": 75}, "added_cations_1e14_per_cm2": {"Dy": 1.81, "Ta": 5.44}, "method": "Learned potentials made this structure. NEP89 quenched the two films, and PET-MAD relaxed them, and then, with every mass set to 25 u, melted the middle of the stack at 5000 K, held it at 3200 K for 4.5 ps, cooled it to 1400 K in 9 ps and then to 100 K, and relaxed it. r²SCAN in our DFT code at 500 eV (PAW, Γ point, dipole correction) then relaxed it for up to 12 steps, towards 0.12 eV/Å. Atoms tagged 0 stayed where the potentials put them, and those tagged 2 moved as one body. The undoped stacks' and crystalline oxides' values were calculated beforehand in our DFT code, with the same PAW files. A threshold shift is the vacuum step of a blank, which is the same stack with a layer of HfO₂, less this stack's. The learned potential is poor for open 4f shells, so it melted Y in place of Dy, and only the DFT relaxation tells the two apart. There Dy is trivalent, with its 4f electrons held in the core, so their levels are left out of the gap.", "check_against_measurements": "This method missed its check: for six elements, differences between mean shifts were 0.32 V off, where 0.25 was allowed and predicting no change gives 0.44. That supports a large change's direction, and not its size. The other quantities are unchecked. Measured with Dy alone, in other stacks: about −0.25 V from a 1 nm cap, of which an unknown share reached the interface (Van Elshocht et al., Journal of Vacuum Science and Technology B 27, 209, 2009).", "limits": "There is no silicon channel, gate metal or fixed charge, and the layer was put at the interface by hand. The potentials have no explicit long-range electrostatics. PET-MAD's energies favour large dipoles more than r²SCAN's do, so it probably exaggerates differences between layers. The slab's free faces can set its gap. The melt's height is fixed by an assumed volume for each oxide, which the added thickness mostly repeats.", "note": "This is one small glass. Its step scatters from glass to glass by 0.6 to 1.2 V, depending on the layer, so only the mean of many is a prediction. A state's shares are as our DFT code divides it among the atoms, and another division would give other shares.", "caution": "Some of these results are doubtful; see the notes after them.", "zero_of_the_shifts": "The blank only adds HfO₂ to HfO₂, which should shift nothing, yet its vacuum step lies 0.26 ± 0.05 V from that of the stack with no layer, for an unknown cause. So the zero of these shifts is unsure by about that much, and those from the blank were mostly more negative than the measured ones. This layer's mean shift is negative from the blank and positive from the stack with no layer, so the calculation doesn't show which way it moves a threshold.", "threshold_shift_of_all_cells_V": {"mean": -0.129, "standard_error": 0.079, "cells": 127, "mean_from_the_stack_with_no_layer": 0.136}, "r2SCAN": {"vacuum_step_hafnia_less_silica_eV": -0.677, "slab_gap_eV": 3.982, "highest_filled_state_shares": {"O": 0.95, "Si": 0.0, "Hf": 0.05, "Ta": 0.0, "Dy": 0.0}, "lowest_empty_state_shares": {"O": 0.36, "Si": 0.01, "Hf": 0.01, "Ta": 0.61, "Dy": 0.01}, "threshold_shift_V": -1.013, "largest_force_left_eV_per_angstrom": 0.225, "dopants": {"Dy": {"effective_coordination_number": 4.9, "oxygen_bond_angstrom": 2.23, "share_of_its_oxygens_on_Si": 0.44, "share_of_its_oxygens_on_Hf": 0.11}, "Ta": {"effective_coordination_number": 4.37, "oxygen_bond_angstrom": 1.891, "share_of_its_oxygens_on_Si": 0.27, "share_of_its_oxygens_on_Hf": 0.36}}, "Si_O_Si_bridges": 43, "oxygens_on_one_Si": 10, "O_O_bonds": 0}, "structure_from_the_learned_potentials": {"cell_angstrom": [10.5, 10.5, 30.0], "elements": "O O O O O O O O O Si O O Si Si O Si Si Si O O O O O O O Si O O O O O Si O O O O O O O O O O Si Si Si O Si O O O Si O O O Si Si O O Si Si Si O Si O Si Si O O Si O Si Si O Hf O O O O O O O Hf Hf O O O Hf Hf O Hf O O O Hf Hf O Hf O O O Hf O O O O O O Hf O O O O Hf O O Hf O Hf Hf O O O O Hf O Hf O O O O O Hf O Hf Hf O Hf Hf O Hf O Hf O O O O O Ta O O Dy O Ta O O Dy O O O Ta O O Ta O Ta O O O O Ta", "tags": "10010001001010111010110111011000110111100011001000000010111011111011000022212112122111212112221111111212121121222111112212211211122222122122212211111111111111111111111111", "positions_angstrom": [[2.237, 3.137, 10.343], [7.977, 2.748, 7.083], [0.426, 9.484, 7.665], [4.576, 8.404, 10.745], [2.584, 2.646, 5.955], [4.185, 0.449, 6.417], [9.515, 9.741, 5.479], [1.816, 5.998, 10.199], [2.039, 4.202, 7.982], [7.746, 1.691, 8.278], [0.032, 9.888, 12.58], [6.371, 1.012, 7.822], [3.032, 2.079, 9.298], [0.568, 9.525, 6.039], [6.043, 4.447, 13.352], [5.083, 4.338, 9.368], [2.127, 6.477, 11.752], [9.56, 9.828, 8.453], [5.971, 0.132, 10.544], [1.297, 8.131, 5.541], [8.389, 6.135, 10.405], [3.297, 1.087, 10.628], [8.597, 4.931, 5.841], [8.613, 8.238, 12.016], [7.53, 2.135, 9.825], [2.701, 2.258, 11.668], [0.085, 3.268, 6.453], [6.362, 6.864, 12.033], [5.171, 4.148, 10.953], [8.351, 9.051, 7.698], [9.152, 0.88, 8.283], [5.559, 10.349, 7.075], [1.544, 1.944, 12.722], [1.313, 5.643, 12.872], [2.138, 6.81, 7.717], [1.815, 8.071, 12.073], [9.758, 9.478, 10.01], [6.482, 2.151, 12.229], [3.919, 2.764, 12.639], [9.245, 4.48, 8.425], [2.243, 1.184, 8.108], [7.773, 6.522, 7.793], [7.6, 7.369, 11.109], [4.818, 7.512, 12.106], [9.147, 3.828, 6.917], [1.614, 5.299, 5.659], [4.321, 2.365, 15.84], [8.038, 7.598, 5.456], [1.598, 0.23, 5.706], [6.657, 4.666, 9.052], [1.607, 3.85, 6.463], [4.051, 5.562, 8.975], [10.165, 6.702, 6.821], [6.602, 9.758, 5.935], [7.072, 1.188, 11.058], [1.216, 6.734, 6.382], [9.163, 5.53, 13.895], [3.732, 6.317, 12.044], [5.649, 9.193, 9.85], [2.69, 1.112, 6.538], [5.391, 3.387, 12.327], [0.381, 7.816, 14.247], [9.325, 9.636, 11.566], [7.018, 8.325, 9.946], [1.138, 8.924, 13.304], [8.066, 5.465, 8.973], [4.386, 2.917, 8.801], [8.31, 0.394, 11.719], [8.619, 6.443, 6.42], [5.19, 9.317, 8.306], [2.451, 5.576, 8.73], [8.099, 9.102, 6.086], [5.517, 3.915, 22.727], [4.047, 7.416, 24.114], [2.752, 2.169, 24.489], [3.842, 9.817, 16.284], [5.194, 9.165, 24.54], [6.83, 5.518, 20.947], [7.035, 0.381, 18.983], [8.047, 3.917, 22.537], [6.916, 3.924, 18.874], [6.634, 5.665, 23.018], [1.383, 2.168, 23.014], [1.943, 2.198, 20.756], [9.331, 2.058, 20.195], [1.02, 3.967, 14.923], [1.384, 9.167, 23.012], [10.424, 5.675, 18.513], [10.445, 2.165, 24.541], [2.737, 0.326, 20.307], [1.087, 7.375, 18.889], [2.752, 9.17, 24.487], [2.751, 5.671, 24.488], [4.047, 0.415, 24.117], [8.318, 3.805, 20.374], [10.392, 5.893, 16.48], [2.688, 4.075, 20.384], [3.753, 8.789, 19.654], [2.003, 4.666, 18.292], [9.59, 2.058, 14.118], [5.65, 9.298, 19.271], [2.797, 7.417, 22.53], [1.59, 9.246, 20.932], [5.192, 5.665, 24.54], [1.059, 9.061, 16.831], [8.002, 5.668, 24.493], [6.869, 2.227, 20.914], [5.842, 2.114, 19.074], [0.267, 3.918, 22.728], [6.836, 9.187, 20.926], [0.268, 7.418, 22.727], [10.446, 9.167, 24.54], [9.298, 7.417, 24.12], [4.458, 3.566, 19.64], [8.256, 1.719, 16.981], [5.537, 5.448, 19.346], [9.322, 5.598, 20.378], [10.115, 8.752, 18.208], [4.046, 3.915, 24.118], [8.047, 0.417, 22.535], [9.292, 8.876, 20.266], [8.003, 2.169, 24.494], [8.049, 7.416, 22.535], [9.855, 1.928, 17.928], [1.446, 5.602, 20.885], [6.634, 2.167, 23.02], [9.898, 0.146, 18.781], [2.224, 0.579, 18.38], [9.713, 3.833, 18.537], [2.797, 0.417, 22.531], [5.519, 0.417, 22.727], [9.3, 0.416, 24.118], [0.268, 0.417, 22.723], [1.382, 5.669, 23.014], [2.45, 7.437, 20.387], [5.194, 2.166, 24.544], [6.635, 9.167, 23.017], [8.428, 0.251, 20.416], [5.521, 7.416, 22.726], [9.297, 3.916, 24.121], [8.003, 9.169, 24.492], [8.087, 7.25, 20.371], [2.794, 3.917, 22.533], [10.444, 5.667, 24.542], [2.056, 9.925, 14.199], [3.928, 3.938, 15.75], [6.351, 7.321, 19.265], [0.847, 2.212, 14.504], [6.074, 8.984, 17.321], [6.95, 6.91, 15.283], [4.365, 10.289, 14.271], [2.321, 6.324, 15.554], [7.391, 5.3, 14.406], [8.947, 7.096, 18.422], [4.65, 0.652, 19.907], [7.594, 1.749, 15.005], [4.891, 2.048, 17.3], [5.377, 1.857, 14.744], [8.866, 9.06, 16.576], [2.17, 10.49, 16.609], [4.54, 5.987, 17.581], [7.523, 3.974, 15.566], [0.482, 5.97, 14.659], [3.877, 5.926, 20.345], [3.085, 5.231, 16.793], [2.906, 1.613, 15.384], [6.792, 10.075, 14.764], [0.609, 1.421, 16.323], [4.741, 8.43, 13.393], [7.2, 8.706, 15.945]]}, "structure_after_r2SCAN": {"cell_angstrom": [10.5, 10.5, 30.0], "elements": "O O O O O O O O O Si O O Si Si O Si Si Si O O O O O O O Si O O O O O Si O O O O O O O O O O Si Si Si O Si O O O Si O O O Si Si O O Si Si Si O Si O Si Si O O Si O Si Si O Hf O O O O O O O Hf Hf O O O Hf Hf O Hf O O O Hf Hf O Hf O O O Hf O O O O O O Hf O O O O Hf O O Hf O Hf Hf O O O O Hf O Hf O O O O O Hf O Hf Hf O Hf Hf O Hf O Hf O O O O O Ta O O Dy O Ta O O Dy O O O Ta O O Ta O Ta O O O O Ta", "tags": "10010001001010111010110111011000110111100011001000000010111011111011000022212112122111212112221111111212121121222111112212211211122222122122212211111111111111111111111111", "positions_angstrom": [[2.136, 3.027, 10.324], [7.977, 2.748, 7.083], [0.426, 9.484, 7.665], [4.497, 8.303, 10.709], [2.584, 2.646, 5.955], [4.185, 0.449, 6.417], [9.515, 9.741, 5.479], [1.719, 5.913, 10.142], [2.039, 4.202, 7.982], [7.746, 1.691, 8.278], [-0.111, 9.68, 12.639], [6.371, 1.012, 7.822], [3.032, 2.068, 9.285], [0.568, 9.525, 6.039], [5.98, 4.25, 13.332], [5.077, 4.319, 9.356], [2.018, 6.296, 11.703], [9.56, 9.828, 8.453], [5.967, 0.012, 10.521], [1.297, 8.131, 5.541], [8.398, 6.096, 10.414], [3.361, 1.059, 10.578], [8.597, 4.931, 5.841], [8.429, 8.197, 12.009], [7.493, 2.099, 9.83], [2.614, 2.124, 11.631], [0.085, 3.268, 6.453], [6.242, 6.69, 11.919], [5.138, 4.042, 10.924], [8.351, 9.051, 7.698], [9.152, 0.88, 8.283], [5.559, 10.349, 7.075], [1.465, 1.586, 12.598], [1.171, 5.363, 12.717], [2.138, 6.81, 7.717], [1.652, 7.857, 12.064], [9.703, 9.424, 10.011], [6.322, 1.998, 12.185], [3.744, 2.769, 12.61], [9.245, 4.48, 8.425], [2.243, 1.184, 8.108], [7.773, 6.522, 7.793], [7.496, 7.268, 11.082], [4.717, 7.344, 12.036], [9.147, 3.828, 6.917], [1.614, 5.299, 5.659], [4.087, 2.056, 15.754], [8.038, 7.598, 5.456], [1.598, 0.23, 5.706], [6.657, 4.666, 9.052], [1.607, 3.85, 6.463], [4.051, 5.562, 8.975], [10.165, 6.702, 6.821], [6.602, 9.758, 5.935], [7.017, 1.112, 11.03], [1.216, 6.734, 6.382], [9.11, 5.134, 14.073], [3.619, 6.159, 11.957], [5.596, 9.092, 9.84], [2.69, 1.112, 6.538], [5.263, 3.25, 12.298], [0.195, 7.462, 14.191], [9.216, 9.551, 11.559], [6.937, 8.186, 9.882], [0.938, 8.624, 13.316], [8.066, 5.465, 8.973], [4.352, 2.926, 8.755], [8.271, 0.354, 11.701], [8.619, 6.443, 6.42], [5.19, 9.317, 8.306], [2.451, 5.576, 8.73], [8.099, 9.102, 6.086], [5.21, 3.299, 22.544], [3.741, 6.8, 23.932], [2.445, 1.553, 24.307], [3.615, 9.432, 16.241], [4.887, 8.549, 24.357], [6.501, 4.941, 20.751], [6.768, -0.209, 18.809], [7.74, 3.301, 22.354], [6.602, 3.375, 18.705], [6.327, 5.049, 22.835], [1.076, 1.552, 22.832], [1.644, 1.578, 20.625], [9.067, 1.486, 20.043], [0.93, 3.546, 14.715], [1.078, 8.551, 22.83], [10.33, 5.046, 18.749], [10.138, 1.549, 24.358], [2.452, -0.275, 20.147], [0.938, 6.832, 18.755], [2.446, 8.554, 24.304], [2.444, 5.056, 24.306], [3.74, -0.201, 23.934], [8.001, 3.226, 20.197], [10.896, 5.322, 16.533], [2.445, 3.426, 20.216], [3.511, 8.229, 19.527], [1.688, 3.905, 18.307], [9.362, 1.798, 14.028], [5.386, 8.724, 19.084], [2.491, 6.801, 22.347], [1.322, 8.625, 20.751], [4.885, 5.049, 24.357], [0.859, 8.565, 16.742], [7.695, 5.052, 24.311], [6.603, 1.629, 20.732], [5.576, 1.533, 18.91], [-0.04, 3.302, 22.545], [6.544, 8.558, 20.733], [-0.038, 6.802, 22.544], [10.139, 8.551, 24.357], [8.991, 6.801, 23.937], [4.18, 2.957, 19.431], [8.141, 1.235, 16.933], [5.192, 4.88, 19.167], [9.025, 5.005, 20.381], [9.92, 8.152, 18.117], [3.739, 3.299, 23.935], [7.741, -0.199, 22.353], [8.994, 8.273, 20.1], [7.697, 1.553, 24.312], [7.742, 6.8, 22.353], [9.744, 1.397, 17.894], [1.12, 4.993, 20.628], [6.328, 1.551, 22.837], [9.641, -0.434, 18.658], [1.864, 0.168, 18.263], [9.412, 3.315, 18.444], [2.49, -0.198, 22.348], [5.212, -0.199, 22.545], [8.993, -0.2, 23.936], [-0.038, -0.199, 22.541], [1.076, 5.053, 22.831], [2.289, 6.839, 20.227], [4.887, 1.55, 24.362], [6.328, 8.551, 22.834], [8.157, -0.328, 20.234], [5.214, 6.8, 22.544], [8.99, 3.3, 23.939], [7.696, 8.554, 24.31], [7.788, 6.652, 20.18], [2.488, 3.301, 22.35], [10.138, 5.051, 24.36], [1.851, 9.592, 14.237], [3.631, 3.59, 15.961], [6.1, 6.719, 19.001], [0.644, 1.801, 14.357], [5.795, 8.488, 17.131], [6.75, 6.567, 15.192], [4.211, 10.026, 14.292], [2.348, 5.917, 15.134], [7.307, 4.938, 14.486], [8.848, 6.417, 18.312], [4.359, 0.074, 19.702], [7.382, 1.453, 15.014], [4.758, 1.498, 17.098], [5.153, 1.669, 14.6], [8.646, 8.515, 16.52], [1.904, 10.038, 16.482], [3.804, 5.67, 17.729], [7.27, 3.642, 15.692], [0.514, 5.612, 14.541], [3.647, 5.256, 20.374], [2.504, 4.886, 16.719], [2.72, 1.249, 15.295], [6.591, 9.832, 14.734], [0.385, 0.953, 16.139], [4.638, 8.21, 13.352], [6.992, 8.357, 15.812]]}, "notes_on_the_results": {"known_limit": "Where our DFT code holds a lanthanide's 4f shell in the core, it uses pslibrary's PAW files with an added f projector. That projector was set by agreement with VASP, so a repeat in VASP isn't wholly independent. "}, "run_times": ["melt and quench of 2 cells with the learned potential PET-MAD, 64 runs (170 atoms): 2,599 to 6,915 s each on 4 vCPUs (AMD EPYC, Intel Xeon).", "r²SCAN relaxation in our DFT code, 128 runs (170 atoms): 125 to 1,267 s each on 16 vCPUs (AMD EPYC, Intel Xeon).", "HSE06 single point in our DFT code, 4 runs (170 atoms): 543 to 1,200 s each on 16 vCPUs (AMD EPYC, Intel Xeon)."]}